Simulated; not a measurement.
{"formula": "Ca(BF4)3", "space_group": "P6_3/m", "property": "plasma frequency and Fermi velocity", "method": {"name": "r²SCAN", "program": "The DFT code and BoltzTraP2 26.3.1", "known_error": "In our tests on 28 metals, its plasma frequencies missed the measured ones by 13% in the median and were mostly too high, most of all in the magnets Fe and FeSn, at 1.7 and 2.6 times the measured."}, "notes": ["BoltzTraP2 interpolated the bands from 180 irreducible k-points. The sums over the Fermi surface are at 300 K, without spin–orbit coupling. The plasma frequency is Drude's, unscreened. All electrons are taken to have one mean free path λ, which isn't calculated. Correlations that make electrons heavier are left out.", "These are the figures of the magnetic order that is given, and can change much with that order.", "The remaining notes are on the crystal's structure and ground state.", "r²SCAN can give a metal moments that are too large, or that the real one lacks, and can choose the wrong order."], "caution": "Some of these results are doubtful; see the notes after them.", "values": {"plasma_frequency_eV": 0.15, "rms_fermi_velocity_1e5_m_per_s": 0.1, "resistivity_times_mean_free_path_1e-16_ohm_m2": 257, "lowest_plasma_frequency_eV": 0.07, "highest_plasma_frequency_eV": 0.17, "resistivity_times_mean_free_path_along_best_axis_1e-16_ohm_m2": 197, "resistivity_times_mean_free_path_along_worst_axis_1e-16_ohm_m2": 645, "spin_polarisation_of_current_percent": -100}, "structure": {"cell": {"a": 8.893, "c": 5.846}, "sites": [["Ca", "2c", "1/3", "2/3", 0.25], ["B", "6h", 0.392, 0.0967, 0.25], ["F", "6h", 0.0285, 0.4712, 0.25], ["F", "6h", 0.2138, 0.0228, 0.25], ["F", "12i", 0.2024, 0.7433, 0.5545]], "relaxed_in": "r²SCAN", "starting_structure": "a calculated one from the Alexandria database"}, "ground_state": {"method": "r²SCAN", "program": "dft", "energy_above_hull_meV_per_atom": 59, "magnetic_order": "ferromagnetic", "kind_of_order_is_decided_in_this_method": false}, "notes_on_the_results": {"notes": ["The plasma frequency is 0.17 eV in the ab plane and 0.07 along c, with a root mean square of 0.15.", "The resistivity times λ is 197 × 10⁻¹⁶ Ω m² in the ab plane and 645 along c, with a harmonic mean of 257.", "The mean plasma frequency is 0.00 eV for the majority spin and 0.15 eV for the minority spin, which add in squares. In these sums the two spins have 0.00 and 1.14 states per eV and atom. With one relaxation time, the current's spin polarisation is 100%, in favour of the minority spin.", "A plasma frequency under 0.2 eV may be mostly the k-mesh's noise.", "The remaining notes are on the crystal's structure and ground state.", "The crystal's relaxation moved far from the starting structure.", "The magnetic order is undecided, since a rougher run with opposed spins, which are slight within the atomic spheres, ended near or below parallel spins and wasn't followed up.", "The ground state's Fermi level lies less than 0.1 eV below a gap of about 9.7 eV, with 2 holes between them for every 32 atoms. The crystal's carriers and moments are those of holes in its anions' p bands. A functional without exact exchange spreads such holes too far, and so can a hybrid on the same symmetric structure. A real crystal would probably trap them, on single anions or in bonds between two, and not be a magnetic metal."]}, "run_times": {"this_property": ["r²SCAN single point with band energies, 5 runs (32 atoms, 324 k-points, spin-polarised): from 36 s (bands at 30 k-points) to 1.7 min (bands at 320 k-points) on 16 vCPUs (AMD EPYC), summing to 5.3 min.", "BoltzTraP2, band interpolation and Boltzmann transport, 3 runs (32 atoms): from 6 s (26 bands, 30 irreducible k-points) to 7 s (26 bands, 180 irreducible k-points) on 4 vCPUs (AMD EPYC), summing to 19 s.", "Together these used 86 vCPU-minutes."]}}